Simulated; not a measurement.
{"material": "amorphous SiO₂/largely crystalline HfO₂ with an oxide layer of 50% Ba and 50% Nb", "family": "dipole layers between amorphous silica and largely crystalline hafnia", "design": {"dopant": "Ba", "codopant": "Nb", "share": 50}, "added_cations_1e14_per_cm2": {"Ba": 3.63, "Nb": 3.63}, "method": "Learned potentials made this structure. NEP89 quenched the two films, and PET-MAD relaxed them, and then, with every mass set to 25 u, melted the middle of the stack at 5000 K, held it at 3200 K for 4.5 ps, cooled it to 1400 K in 9 ps and then to 100 K, and relaxed it. r²SCAN at 500 eV (PAW, Γ point, dipole correction) then relaxed it for up to 12 steps, towards 0.12 eV/Å. Atoms tagged 0 stayed where the potentials put them, and those tagged 2 moved as one body. The undoped stacks' and crystalline oxides' values were calculated beforehand in the DFT code, with the same PAW files. A threshold shift is the vacuum step of a blank, which is the same stack with a layer of HfO₂, less this stack's.", "check_against_measurements": "This method missed its check: for six elements, differences between mean shifts were 0.32 V off, where 0.25 was allowed and predicting no change gives 0.44. That supports a large change's direction, and not its size. The other quantities are unchecked. No measured shift was compared for Ba. No measured shift was compared for Nb.", "limits": "There is no silicon channel, gate metal or fixed charge, and the layer was put at the interface by hand. The potentials have no explicit long-range electrostatics. PET-MAD's energies favour large dipoles more than r²SCAN's do, so it probably exaggerates differences between layers. The slab's free faces can set its gap. The melt's height is fixed by an assumed volume for each oxide, which the added thickness mostly repeats.", "note": "This is one small glass. Its step scatters from glass to glass by 0.6 to 1.2 V, depending on the layer, so only the mean of many is a prediction. A state's shares are as the DFT code divides it among the atoms, and another division would give other shares.", "zero_of_the_shifts": "The blank only adds HfO₂ to HfO₂, which should shift nothing, yet its vacuum step lies 0.26 ± 0.05 V from that of the stack with no layer, for an unknown cause. So the zero of these shifts is unsure by about that much, and those from the blank were mostly more negative than the measured ones.", "threshold_shift_of_all_cells_V": {"mean": -0.804, "standard_error": 0.074, "cells": 128, "mean_from_the_stack_with_no_layer": -0.539}, "r2SCAN": {"vacuum_step_hafnia_less_silica_eV": -0.434, "slab_gap_eV": 3.82, "highest_filled_state_shares": {"O": 0.95, "Si": 0.0, "Hf": 0.03, "Nb": 0.01, "Ba": 0.0}, "lowest_empty_state_shares": {"O": 0.33, "Si": 0.01, "Hf": 0.03, "Nb": 0.62, "Ba": 0.01}, "threshold_shift_V": -0.988, "largest_force_left_eV_per_angstrom": 0.119, "dopants": {"Ba": {"effective_coordination_number": 6.7, "oxygen_bond_angstrom": 2.76, "share_of_its_oxygens_on_Si": 0.5, "share_of_its_oxygens_on_Hf": 0.46}, "Nb": {"effective_coordination_number": 4.62, "oxygen_bond_angstrom": 1.914, "share_of_its_oxygens_on_Si": 0.21, "share_of_its_oxygens_on_Hf": 0.63}}, "Si_O_Si_bridges": 44, "oxygens_on_one_Si": 8, "O_O_bonds": 0}, "structure_from_the_learned_potentials": {"cell_angstrom": [10.5, 10.5, 30.0], "elements": "O O Si O O O O O O Si Si O Si Si Si O O O Si O O O Si O O O Si Si O O Si O O O Si O Si O O Si O O O O O Si O Si O Si Si O O Si Si Si O O O O O Si O O O O Si Si O O O O Hf Hf O Hf O O Hf O Hf O O Hf Hf O Hf O Hf O O O O O O Hf O O O O O Hf O Hf O O Hf Hf O O Hf O O O O O O O O O Hf O O O O Hf O O Hf Hf Hf O O Hf O Hf Hf O O O O O Hf O O Nb Ba O Nb O O O O O O Ba O Ba O Nb Nb O O O O Ba", "tags": "1000010001111101010001000001111010010001110111011001110010010001001010101112121211112221212222111111221111212121222121221211221211112222222211221111111111111111111111", "positions_angstrom": [[5.164, 4.327, 10.358], [2.27, 1.735, 8.569], [4.449, 5.534, 6.371], [8.019, 7.15, 5.379], [8.524, 3.012, 6.603], [0.811, 4.559, 10.56], [5.318, 6.712, 5.631], [0.569, 9.319, 8.819], [6.514, 10.289, 7.869], [2.734, 0.694, 9.75], [2.655, 7.249, 11.931], [5.906, 8.814, 9.998], [0.844, 1.222, 11.934], [3.756, 1.364, 12.348], [6.81, 8.898, 8.687], [0.091, 0.315, 12.98], [5.598, 1.404, 6.006], [8.341, 9.065, 9.34], [6.651, 0.181, 6.271], [6.735, 7.722, 7.577], [9.37, 0.597, 8.023], [4.1, 0.081, 13.296], [8.494, 4.187, 7.716], [1.124, 5.967, 8.494], [9.398, 8.479, 7.07], [2.342, 7.92, 7.348], [1.857, 1.486, 6.981], [9.971, 3.622, 10.366], [3.925, 1.141, 10.74], [8.305, 6.8, 12.776], [5.283, 3.346, 13.959], [7.057, 4.287, 8.416], [3.35, 5.733, 11.803], [2.818, 5.676, 6.277], [5.484, 4.293, 8.761], [8.771, 4.357, 11.222], [4.62, 2.615, 6.504], [8.17, 0.663, 5.834], [8.886, 5.684, 7.3], [5.341, 8.15, 11.355], [8.692, 2.318, 16.366], [5.787, 6.606, 11.32], [1.88, 10.378, 6.749], [3.768, 8.345, 11.486], [10.334, 2.248, 11.131], [0.751, 6.115, 10.042], [4.791, 5.529, 7.967], [9.201, 5.774, 11.947], [5.972, 8.852, 12.667], [1.972, 9.331, 7.983], [1.638, 6.504, 7.028], [6.818, 3.191, 14.403], [2.218, 1.929, 12.62], [4.912, 5.286, 11.654], [9.27, 1.555, 6.699], [6.573, 7.714, 5.957], [9.796, 6.604, 10.626], [0.367, 1.914, 6.422], [4.869, 4.063, 5.772], [4.902, 2.411, 12.692], [4.868, 2.918, 8.105], [9.285, 6.987, 6.417], [3.149, 9.836, 8.975], [5.218, 4.79, 13.167], [9.59, 3.572, 8.744], [6.321, 9.27, 5.484], [5.527, 9.936, 13.839], [9.541, 9.507, 8.326], [1.496, 0.353, 10.731], [3.066, 2.214, 6.184], [1.705, 7.244, 10.627], [0.346, 6.641, 6.026], [4.764, 2.72, 20.48], [8.745, 2.621, 20.363], [10.289, 6.094, 21.044], [3.166, 0.748, 23.084], [9.182, 8.307, 14.817], [8.416, 9.84, 22.605], [1.787, 6.286, 17.314], [6.665, 7.435, 24.618], [1.566, 1.728, 20.328], [10.12, 0.931, 20.977], [8.792, 3.936, 18.878], [5.074, 10.04, 20.344], [10.166, 5.996, 23.095], [3.162, 4.622, 24.569], [8.42, 3.331, 24.192], [7.663, 5.854, 15.221], [4.918, 8.583, 24.189], [0.615, 6.657, 15.749], [1.418, 7.112, 22.803], [4.915, 1.866, 22.798], [4.917, 7.114, 22.8], [3.164, 9.872, 24.552], [6.244, 8.478, 20.608], [4.847, 6.894, 20.514], [1.554, 2.161, 18.413], [1.446, 10.091, 19.703], [3.618, 8.587, 20.456], [9.316, 1.499, 18.738], [10.165, 7.434, 24.618], [3.166, 5.995, 23.095], [3.493, 0.932, 20.905], [3.122, 2.827, 16.964], [0.148, 3.293, 20.613], [8.203, 9.465, 19.189], [6.665, 5.998, 23.092], [1.575, 8.288, 20.682], [10.17, 2.181, 24.612], [2.853, 8.164, 16.932], [8.416, 8.586, 24.19], [0.83, 4.767, 18.335], [8.421, 4.59, 22.612], [1.42, 1.866, 22.793], [1.412, 9.837, 22.605], [10.304, 9.805, 17.395], [6.668, 9.878, 24.561], [3.022, 6.096, 21.055], [4.922, 9.838, 22.606], [10.171, 4.624, 24.569], [1.28, 4.999, 20.344], [3.166, 2.178, 24.618], [6.301, 1.008, 20.893], [5.132, 5.874, 18.929], [4.912, 4.588, 22.613], [4.916, 3.331, 24.193], [8.129, 6.711, 18.85], [6.667, 4.624, 24.563], [10.363, 3.111, 17.45], [7.024, 5.068, 19.045], [8.214, 7.777, 20.438], [2.815, 3.407, 20.603], [8.415, 7.115, 22.801], [10.168, 0.746, 23.085], [6.666, 2.184, 24.614], [1.416, 8.581, 24.19], [6.666, 0.749, 23.086], [3.169, 7.432, 24.621], [10.166, 9.876, 24.56], [8.418, 1.866, 22.798], [3.183, 0.604, 16.495], [4.404, 2.489, 18.59], [1.419, 3.33, 24.191], [1.416, 4.586, 22.61], [6.614, 4.209, 17.234], [9.328, 6.462, 14.758], [1.138, 9.37, 14.983], [6.695, 3.466, 20.331], [9.958, 10.16, 19.148], [1.302, 2.873, 16.041], [9.596, 4.627, 16.054], [10.192, 5.396, 13.228], [6.861, 0.23, 14.1], [10.087, 8.631, 20.545], [2.001, 7.454, 13.34], [7.847, 10.268, 16.491], [6.747, 6.111, 21.007], [8.591, 9.345, 12.339], [3.017, 4.873, 16.78], [7.778, 3.905, 15.884], [4.053, 9.562, 16.845], [1.59, 7.012, 19.185], [5.103, 9.228, 15.283], [5.18, 9.868, 18.287], [4.215, 3.101, 15.142], [2.001, 4.628, 14.119]]}, "structure_after_r2SCAN": {"cell_angstrom": [10.5, 10.5, 30.0], "elements": "O O Si O O O O O O Si Si O Si Si Si O O O Si O O O Si O O O Si Si O O Si O O O Si O Si O O Si O O O O O Si O Si O Si Si O O Si Si Si O O O O O Si O O O O Si Si O O O O Hf Hf O Hf O O Hf O Hf O O Hf Hf O Hf O Hf O O O O O O Hf O O O O O Hf O Hf O O Hf Hf O O Hf O O O O O O O O O Hf O O O O Hf O O Hf Hf Hf O O Hf O Hf Hf O O O O O Hf O O Nb Ba O Nb O O O O O O Ba O Ba O Nb Nb O O O O Ba", "tags": "1000010001111101010001000001111010010001110111011001110010010001001010101112121211112221212222111111221111212121222121221211221211112222222211221111111111111111111111", "positions_angstrom": [[5.174, 4.348, 10.342], [2.27, 1.735, 8.569], [4.449, 5.534, 6.371], [8.019, 7.15, 5.379], [8.524, 3.012, 6.603], [0.81, 4.623, 10.565], [5.318, 6.712, 5.631], [0.569, 9.319, 8.819], [6.514, 10.289, 7.869], [2.765, 0.705, 9.74], [2.678, 7.325, 11.873], [5.879, 8.892, 9.961], [0.924, 1.331, 11.917], [3.859, 1.491, 12.254], [6.81, 8.898, 8.687], [0.185, 0.472, 13.002], [5.598, 1.404, 6.006], [8.338, 9.065, 9.33], [6.651, 0.181, 6.271], [6.735, 7.722, 7.577], [9.37, 0.597, 8.023], [4.184, 0.211, 13.21], [8.494, 4.187, 7.716], [1.124, 5.967, 8.494], [9.398, 8.479, 7.07], [2.342, 7.92, 7.348], [1.857, 1.486, 6.981], [9.975, 3.682, 10.366], [3.991, 1.187, 10.66], [8.285, 6.946, 12.65], [5.421, 3.453, 13.82], [7.057, 4.287, 8.416], [3.363, 5.812, 11.681], [2.818, 5.676, 6.277], [5.484, 4.293, 8.761], [8.773, 4.424, 11.21], [4.62, 2.615, 6.504], [8.17, 0.663, 5.834], [8.886, 5.684, 7.3], [5.354, 8.215, 11.317], [8.886, 2.521, 16.155], [5.797, 6.676, 11.216], [1.88, 10.378, 6.749], [3.781, 8.417, 11.413], [10.381, 2.309, 11.104], [0.735, 6.167, 10.025], [4.791, 5.529, 7.967], [9.17, 5.903, 11.848], [6.007, 8.916, 12.606], [1.972, 9.331, 7.983], [1.638, 6.504, 7.028], [6.976, 3.364, 14.207], [2.322, 2.066, 12.513], [4.924, 5.37, 11.581], [9.27, 1.555, 6.699], [6.573, 7.714, 5.957], [9.739, 6.642, 10.464], [0.367, 1.914, 6.422], [4.869, 4.063, 5.772], [5.033, 2.523, 12.544], [4.868, 2.918, 8.105], [9.285, 6.987, 6.417], [3.149, 9.836, 8.975], [5.234, 4.913, 13.094], [9.59, 3.572, 8.744], [6.321, 9.27, 5.484], [5.626, 10.074, 13.717], [9.541, 9.507, 8.326], [1.542, 0.39, 10.746], [3.066, 2.214, 6.184], [1.65, 7.319, 10.628], [0.346, 6.641, 6.026], [5.036, 3.001, 20.25], [8.996, 2.914, 20.158], [10.579, 6.39, 20.803], [3.458, 1.051, 22.834], [9.315, 8.504, 14.645], [8.708, 10.143, 22.355], [2.006, 6.5, 17.094], [6.957, 7.738, 24.368], [1.844, 1.996, 20.126], [10.4, 1.21, 20.734], [9.039, 4.214, 18.658], [5.365, 10.323, 20.117], [10.458, 6.299, 22.845], [3.454, 4.925, 24.319], [8.711, 3.634, 23.942], [7.809, 6.066, 15.15], [5.209, 8.886, 23.939], [0.722, 6.876, 15.637], [1.709, 7.415, 22.553], [5.207, 2.169, 22.548], [5.208, 7.417, 22.55], [3.456, 10.175, 24.302], [6.534, 8.76, 20.367], [5.128, 7.185, 20.267], [1.77, 2.409, 18.222], [1.711, 10.357, 19.458], [3.899, 8.874, 20.182], [9.524, 1.78, 18.534], [10.456, 7.737, 24.368], [3.458, 6.298, 22.845], [3.769, 1.211, 20.677], [3.31, 3.023, 16.796], [0.412, 3.57, 20.391], [8.477, 9.728, 18.97], [6.957, 6.301, 22.842], [1.855, 8.546, 20.438], [10.462, 2.484, 24.362], [3.059, 8.35, 16.754], [8.708, 8.889, 23.94], [1.067, 4.987, 18.109], [8.713, 4.893, 22.362], [1.712, 2.169, 22.543], [1.704, 10.14, 22.355], [10.52, 10.133, 17.176], [6.96, 10.181, 24.311], [3.309, 6.395, 20.808], [5.213, 10.142, 22.356], [10.463, 4.927, 24.319], [1.555, 5.269, 20.108], [3.458, 2.481, 24.368], [6.599, 1.296, 20.649], [5.405, 6.175, 18.676], [5.204, 4.891, 22.363], [5.207, 3.634, 23.943], [8.421, 6.978, 18.592], [6.958, 4.928, 24.313], [10.559, 3.332, 17.244], [7.291, 5.351, 18.806], [8.506, 8.034, 20.189], [3.09, 3.691, 20.36], [8.707, 7.418, 22.551], [10.46, 1.05, 22.835], [6.958, 2.487, 24.364], [1.708, 8.884, 23.94], [6.958, 1.052, 22.836], [3.46, 7.735, 24.371], [10.457, 10.179, 24.31], [8.709, 2.168, 22.548], [3.359, 0.782, 16.338], [4.649, 2.702, 18.372], [1.711, 3.633, 23.941], [1.708, 4.889, 22.36], [6.814, 4.372, 17.054], [9.474, 6.656, 14.632], [1.283, 9.549, 14.905], [6.946, 3.761, 20.1], [10.222, 10.453, 18.947], [1.491, 3.026, 15.843], [9.8, 4.794, 15.79], [10.264, 5.622, 13.064], [6.958, 0.398, 13.876], [10.367, 8.911, 20.312], [2.095, 7.533, 13.306], [8.0, 10.5, 16.359], [7.039, 6.389, 20.749], [8.642, 9.548, 12.295], [3.202, 5.067, 16.512], [7.95, 4.091, 15.681], [4.238, 9.765, 16.717], [1.847, 7.247, 18.96], [5.287, 9.394, 15.175], [5.459, 10.139, 18.069], [4.389, 3.152, 15.005], [2.045, 4.706, 13.979]]}, "run_times": ["melt and quench of 2 cells with the learned potential PET-MAD, 64 runs (166 atoms): 2,887 to 5,037 s each on 4 vCPUs (AMD EPYC, Intel Xeon).", "r²SCAN relaxation, 128 runs (166 atoms): 111 to 1,310 s each on 16 vCPUs (AMD EPYC, Intel Xeon).", "HSE06 single point, 4 runs (166 atoms): 377 to 458 s each on 16 vCPUs (AMD EPYC)."]}